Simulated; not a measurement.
{"formula": "Nb3Ga2C", "space_group": "P4_132", "property": "electric field gradients and quadrupole couplings", "method": {"name": "r²SCAN", "program": "dft", "known_error": "In our tests on 74 crystals, 83 quadrupole couplings of various elements lay typically 10% from the measured ones, and within 25% four times in five, though small ones can be far off."}, "notes": ["The gradients are for atoms at rest. Vzz is the tensor's principal value of largest size. A coupling is the size of eQVzz/h, for the isotope's tabulated quadrupole moment Q (Stone, IAEA, INDC(NDS)-0833, 2021)."], "caution": "Some of these results are doubtful; see the notes after them.", "structure": {"cell": {"a": 7.058}, "sites": [["Nb", "12d", 0.125, 0.2053, 0.4553], ["Ga", "8c", 0.0693, 0.0693, 0.0693], ["C", "4a", 0.375, 0.375, 0.375]], "relaxed_in": "r²SCAN", "starting_structure": "a guess, made by putting other elements into another crystal's structure, and relaxing or resizing it with learned potentials"}, "values": {"sites": {"Nb": {"Vzz_1e21_V_per_m2": -17.4, "asymmetry": 0.79, "isotope": "93Nb", "quadrupole_coupling_size_MHz": 135, "highest_NQR_line_MHz": 21.3}, "Ga": {"Vzz_1e21_V_per_m2": -5.33, "asymmetry": 0.0, "Vzz_axis": "along ⟨111⟩", "isotope": "69Ga", "quadrupole_coupling_size_MHz": 22.0, "highest_NQR_line_MHz": 11.0}, "C": {"Vzz_1e21_V_per_m2": -0.9, "asymmetry": 0.0}}}, "ground_state": {"method": "r²SCAN", "program": "dft", "energy_above_hull_meV_per_atom": 30, "magnetic_order": "none"}, "notes_on_the_results": {"notes": ["Among the atoms of Ga, Vzz lies along 4 different directions.", "By Löwdin's projections, Ga's p orbital along the axis of Vzz holds 0.89 electrons, and the two across it 0.75 each on average. These counts move charge from anions to cations, so they compare only between sites with like neighbours, and to about 0.03 electron. In our tests an imbalance of under 0.2 electron followed the gradient poorly.", "At Nb and C, a coarser mesh of k-points may change the gradient by up to a quarter, or by 0.04 × 10²¹ V/m² where it is small."]}, "run_times": {"this_property": ["r²SCAN single point with electric field gradients (24 atoms, 9×9×9 k-mesh): 23 s on 16 vCPUs (AMD EPYC).", "r²SCAN single point with electric field gradients (24 atoms, 256 k-points): 32 s on 4 vCPUs (AMD EPYC).", "r²SCAN single point (24 atoms, 256 k-points): 56 s on 4 vCPUs (AMD EPYC).", "Together these used 12 vCPU-minutes."]}}